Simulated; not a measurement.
{"formula": "RbCuZnF6", "space_group": "Imma", "property": "refractive index and optical absorption", "method": {"name": "r²SCAN by independent particles, moved to HSE06's gap, without excitons, local fields, phonons or spin–orbit coupling", "program": "dft", "known_error": "We have no test on magnets, and in our tests on 54 other crystals with direct gaps over 1.2 eV, it missed the refractive index measured below the gap by 3% on average."}, "notes": ["The onsets share the error of HSE06's gap. In our tests on 44 magnetic insulators of 3d metals, HSE06 missed the measured gap, mostly an edge of absorption, by 0.7 eV on average, and was usually too wide.", "The remaining notes are on the crystal's structure and ground state.", "r²SCAN can choose the wrong magnetic order, or give one to a crystal that really has none."], "caution": "Some of these results are doubtful; see the notes after them.", "structure": {"cell": {"a": 7.146, "b": 7.204, "c": 10.218}, "sites": [["Rb", "4e", 0, 0.25, 0.6194], ["Cu", "4a", 0, 0, 0], ["Zn", "4c", 0.25, 0.25, 0.25], ["F", "4e", 0, 0.25, 0.3299], ["F", "4e", 0, 0.25, 0.9443], ["F", "16j", 0.1891, 0.0414, 0.1242]], "relaxed_in": "r²SCAN", "starting_structure": "a calculated one from the Alexandria database"}, "values": {"refractive_index_at_long_wavelengths": 1.68, "electronic_permittivity": 2.83, "refractive_index_at_589_nm": 1.79, "refractive_index_at_589_nm_by_polarisation": {"along a": 1.79, "along b": 1.81, "along c": 1.78}, "birefringence_at_long_wavelengths": 0.024, "birefringence_at_589_nm": 0.024, "abbe_number": null, "onset_of_direct_absorption_at_1_per_μm_eV": 2.76, "onset_above_band_gap_eV": 0.14, "onset_of_direct_absorption_at_10_per_μm_eV": 3.11, "direct_absorption_at_589_nm_per_μm": 0, "efficiency_of_an_ideal_solar_cell_0.5_μm_thick_by_direct_absorption_percent": 7.3}, "ground_state": {"method": "r²SCAN", "program": "dft", "energy_above_hull_meV_per_atom": 0, "magnetic_order": "antiferromagnetic"}, "notes_on_the_results": {"notes": ["Every transition is moved up by 1.78 eV, which makes the least direct gap 2.63 eV, as in HSE06. That is also its band gap.", "The transition across r²SCAN's least direct gap is forbidden or nearly so: its Kane energy 2|p|²/m is under 0.01 eV. The first transition at that point whose mean Kane energy is 1 eV or more lies 1.42 eV higher.", "Some polarisation reaches 1 per μm at 2.74 eV, and at 2.91 eV all of them do, a spread of 0.17 eV. By axis, it is first reached at 2.74 eV along a, 2.91 eV along b and 2.90 eV along c.", "Up to 10 eV, the mean ε₂, smoothed by 0.1 eV, has peaks of 2.8 at 3.4 eV, 2.6 at 4.1 eV, 2.1 at 5.3 eV and 0.59 at 7.2 eV.", "The mean index rises by 0.1382 from 656 to 486 nm, for an Abbe number of 5.7, which doesn't count, since the crystal absorbs at or near those wavelengths.", "Sunlight (AM1.5G) offers 4.8 mA/cm² above the band gap of 2.63 eV, of which a film 500 nm thick on a mirror, with no reflection at its front, absorbs 3.4. With only the radiative loss of a perfect absorber with that gap, a film's efficiency would be 7.3%. That is as uncertain as the absorption near the edge.", "The shift exceeds the gap that it corrects, so the strength of the absorption near the edge is uncertain. Where that absorption is strong, the index is uncertain too, even at long wavelengths. In a magnet one shift for all transitions is crude, and those within an ion's own shell, which colour many such crystals, are missing.", "The remaining notes are on the crystal's structure and ground state.", "Without a U, the gap in r²SCAN of a compound with moments on an open d shell can be several times too narrow."]}, "run_times": {"this_property": ["HSE06 single point with band energies (36 atoms, 18 k-points, bands at 6 k-points, spin-polarised): 61 s on 32 vCPUs (Intel Xeon).", "r²SCAN single point with independent-particle optics (36 atoms, 90 k-points, 275 bands, k·p interpolation between the k-points, spin-polarised): 4.0 min on 16 vCPUs (Intel Xeon).", "r²SCAN single point with independent-particle optics (36 atoms, 90 k-points, 1 k-point for the optics, 47 empty bands, spin-polarised): 83 s on 16 vCPUs (Intel Xeon).", "Together these used 2.0 vCPU-hours."]}}